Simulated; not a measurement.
{"material": "Ta(110) on Al-ended Ti₂AlN(0001) (211 MAX structure)", "family": "metal films on conducting carbides and nitrides", "design": {"metal": "Ta(110)", "substrate": "Ti2AlN(0001):Al"}, "interface": "Ta(110) on Al-ended Ti₂AlN(0001) (211 MAX structure)", "metal_structure": "bcc", "model": "A clean film on a clean face, at 0 K. It is strained to a common cell with at least six of its atoms to a layer, and never to a smaller one or a multiple of that, even where the two lattices match, so it usually meets the face at many different sites. The work of adhesion is the work to part them, or twice the metal's surface energy if that is less. The contact angle follows from it by the Young–Dupré equation.", "method": "r²SCAN+rVV10 with PAW at 450 eV, in the DFT code. The learned potential PET-MAD searched for the face's reconstruction and the film's placing, and DFT relaxed the lowest that it found, with the ceramic's lower half held and the film's outer layers rigid. There is no dipole correction. Each material's crystal and surface energy, and an insulator's band edges, were calculated once beforehand, and aren't among this design's timed runs.", "check_against_measurements": {"summary": "The work of adhesion was compared with published wetting, mostly read at second hand (Samsonov 1980, Xiao 1996, Nicholas 1998, Frage 2002, and others). Nearly all is of liquid drops, whose works were divided by 0.78, the median ratio of the liquids' measured tensions to the calculated surface energies. Only six pairs on these crystals were scored, too few for a verdict. Changes between Ag, Cu, Co and Ni on TiN were 0.89 J/m² off, against 1.68 for predicting none. The one change of substrate was 2.7 J/m² off, against a single doubtful angle for Co on ZrN, so the least change is supported only for a change of metal. On TiN and TiC, Ag, Cu, Co and Sn came out 0.5 to 1.2 J/m² too high. Pairs that reacted in the laboratory or were disputed were left out, though some are allowed here, such as Co on TiC. The angle was not scored, and the height is unchecked. Those six are all on the rock salt structure. Two that were found later, Cu on Mo₂C and Ag on Ti₂SnC, were missed by 0.1 and 0.2 J/m². The second was calculated to wet fully, so its value is just twice silver's surface energy. The other structures are unchecked, as are films of Sb, Bi and compounds.", "properties": {"work of adhesion": {"bar": "missed, with an error in a change of 1.30 J/m² where at most 0.45 was allowed, on 4 independent changes where 8 were needed", "least_change_taken_as_resolved": "1.5 J/m²"}}}, "warnings": ["This face's ending names its highest atoms, or an ionic crystal's highest cation, which needn't make up its whole outer plane."], "work_of_adhesion_J_per_m2": 4.07, "work_to_part_J_per_m2": 4.07, "work_to_part_before_sides_relax_J_per_m2": 4.46, "work_to_part_by_PET_MAD_J_per_m2": 3.58, "given_back_as_sides_relax_J_per_m2": {"film": 0.1, "ceramic": 0.28}, "contact_angle_degrees": 65, "metal_surface_energy_J_per_m2": 2.86, "ceramic_surface_energy_mean_of_both_faces_J_per_m2": 2.55, "first_layer_above_highest_ceramic_atom_angstrom": 2.24, "first_layer_to_nearest_ceramic_atom": {"Ta–Al": {"least_angstrom": 2.67, "mean_angstrom": 2.73, "film_atoms": 10, "film_atoms_near_the_least": 10, "near_means_within_angstrom": 0.35}, "Ta–Ti": {"least_angstrom": 4.52, "mean_angstrom": 4.67, "film_atoms": 10, "film_atoms_near_the_least": 10, "near_means_within_angstrom": 0.35}, "Ta–N": {"least_angstrom": 5.72, "mean_angstrom": 5.85, "film_atoms": 10, "film_atoms_near_the_least": 10, "near_means_within_angstrom": 0.35}}, "in_the_top_angstrom_of_a_cell_of_the_bare_face": "1 Al", "area_angstrom2": 76.4, "film_principal_strains": [0.045, -0.0474], "angle_as_laid_between_film_shortest_in_plane_bond_and_face_shortest_repeat_degrees": 15.3, "k_mesh": [4, 3, 1], "crystals": ["Ti₂AlN is indexed in P63/mmc, with a = 2.971 Å, c = 13.601 Å, as DFT relaxed it. It started from the Materials Project's entry mp-4978, which PET-MAD relaxed first."], "structure_relaxed_by_PET_MAD": {"cell_angstrom": [[5.942, 5.146, 0.0], [-8.913, 5.146, 0.0], [0.0, 0.0, 31.774]], "elements": ["Al", "Al", "Al", "Al", "Al", "Al", "Al", "Al", "Al", "Al", "Ti", "Ti", "Ti", "Ti", "Ti", "Ti", "Ti", "Ti", "Ti", "Ti", "N", "N", "N", "N", "N", "N", "N", "N", "N", "N", "Ti", "Ti", "Ti", "Ti", "Ti", "Ti", "Ti", "Ti", "Ti", "Ti", "Al", "Al", "Al", "Al", "Al", "Al", "Al", "Al", "Al", "Al", "Ti", "Ti", "Ti", "Ti", "Ti", "Ti", "Ti", "Ti", "Ti", "Ti", "N", "N", "N", "N", "N", "N", "N", "N", "N", "N", "Ti", "Ti", "Ti", "Ti", "Ti", "Ti", "Ti", "Ti", "Ti", "Ti", "Ta", "Ta", "Ta", "Ta", "Ta", "Ta", "Ta", "Ta", "Ta", "Ta", "Ta", "Ta", "Ta", "Ta", "Ta", "Ta", "Ta", "Ta", "Ta", "Ta", "Ta", "Ta", "Ta", "Ta", "Ta", "Ta", "Ta", "Ta", "Ta", "Ta", "Ta", "Ta", "Ta", "Ta", "Ta", "Ta", "Ta", "Ta", "Ta", "Ta"], "positions_angstrom": [[-6.045, 4.384, 16.88], [-3.874, 5.949, 16.835], [1.43, 5.654, 16.9], [-3.414, 2.996, 16.891], [-1.267, 6.398, 16.884], [-1.603, 0.765, 16.898], [-0.316, 3.588, 16.935], [-2.888, 8.752, 16.867], [-7.621, 6.555, 16.992], [3.266, 3.278, 16.849], [-4.445, 4.296, 14.576], [-2.914, 6.919, 14.576], [-3.009, 1.657, 14.59], [-1.536, 4.325, 14.623], [0.043, 6.867, 14.577], [-0.06, 1.73, 14.614], [1.47, 4.216, 14.616], [-7.44, 4.318, 14.554], [-5.912, 6.8, 14.65], [4.458, 4.276, 14.592], [-5.935, 5.147, 13.394], [-4.457, 7.713, 13.432], [-4.45, 2.573, 13.403], [-2.973, 5.168, 13.415], [-1.458, 7.739, 13.41], [-1.514, 2.581, 13.455], [-0.009, 5.141, 13.462], [-0.012, 0.014, 13.425], [1.481, 2.545, 13.453], [2.952, 5.113, 13.43], [-5.935, 3.432, 12.261], [-4.45, 6.015, 12.269], [1.477, 5.982, 12.27], [-2.964, 3.427, 12.273], [-1.477, 6.002, 12.268], [-1.499, 0.856, 12.271], [-0.013, 3.428, 12.289], [-2.974, 8.584, 12.258], [-7.437, 6.016, 12.276], [2.961, 3.414, 12.281], [-4.456, 4.288, 10.035], [-2.971, 6.861, 10.035], [-2.971, 1.715, 10.035], [-1.485, 4.288, 10.035], [0.0, 6.861, 10.035], [0.0, 1.715, 10.035], [1.486, 4.288, 10.035], [-7.427, 4.288, 10.035], [-5.942, 6.861, 10.035], [4.456, 4.288, 10.035], [-5.944, 3.432, 7.791], [-4.458, 6.005, 7.791], [1.484, 6.005, 7.791], [-2.973, 3.432, 7.791], [-1.487, 6.005, 7.791], [-1.487, 0.859, 7.791], [-0.002, 3.432, 7.791], [-2.973, 8.578, 7.791], [-7.429, 6.005, 7.791], [2.969, 3.432, 7.791], [-5.944, 5.148, 6.629], [-4.459, 7.721, 6.629], [-4.459, 2.575, 6.629], [-2.973, 5.148, 6.629], [-1.488, 7.721, 6.629], [-1.488, 2.575, 6.629], [-0.002, 5.148, 6.629], [-0.002, 0.002, 6.629], [1.483, 2.575, 6.629], [2.969, 5.148, 6.629], [-4.458, 4.29, 5.5], [-2.973, 6.863, 5.5], [-2.973, 1.717, 5.5], [-1.487, 4.29, 5.5], [-0.002, 6.863, 5.5], [-0.002, 1.717, 5.5], [1.484, 4.29, 5.5], [-7.429, 4.29, 5.5], [-5.944, 6.863, 5.5], [4.454, 4.29, 5.5], [-5.979, 14.612, 19.189], [-3.811, 12.449, 19.198], [-1.855, 10.177, 19.195], [-8.659, 13.313, 19.18], [-6.438, 11.536, 19.24], [-4.53, 9.367, 19.19], [-11.465, 12.361, 19.185], [-9.206, 10.442, 19.217], [-1.267, 13.59, 19.112], [-8.278, 16.585, 19.106], [-5.712, 16.031, 21.562], [-3.594, 14.0, 21.553], [-1.537, 11.926, 21.518], [-8.395, 15.01, 21.516], [-6.27, 12.995, 21.565], [-4.193, 10.909, 21.558], [-11.058, 13.964, 21.569], [-8.946, 11.947, 21.571], [-6.87, 9.872, 21.553], [-4.831, 7.793, 21.537], [-5.994, 14.502, 23.944], [-3.914, 12.444, 23.944], [-1.835, 10.385, 23.944], [-8.668, 13.473, 23.944], [-6.588, 11.415, 23.944], [-4.509, 9.356, 23.944], [-11.342, 12.444, 23.944], [-9.262, 10.385, 23.944], [-1.241, 13.473, 23.944], [-8.074, 16.56, 23.944], [-5.697, 16.046, 26.274], [-3.617, 13.988, 26.274], [-1.538, 11.929, 26.274], [-8.371, 15.017, 26.274], [-6.291, 12.958, 26.274], [-4.212, 10.9, 26.274], [-11.045, 13.988, 26.274], [-8.965, 11.929, 26.274], [-6.885, 9.871, 26.274], [-4.806, 7.812, 26.274]]}, "structure_relaxed_by_DFT": {"cell_angstrom": [[5.942, 5.146, 0.0], [-8.913, 5.146, 0.0], [0.0, 0.0, 31.774]], "elements": ["Al", "Al", "Al", "Al", "Al", "Al", "Al", "Al", "Al", "Al", "Ti", "Ti", "Ti", "Ti", "Ti", "Ti", "Ti", "Ti", "Ti", "Ti", "N", "N", "N", "N", "N", "N", "N", "N", "N", "N", "Ti", "Ti", "Ti", "Ti", "Ti", "Ti", "Ti", "Ti", "Ti", "Ti", "Al", "Al", "Al", "Al", "Al", "Al", "Al", "Al", "Al", "Al", "Ti", "Ti", "Ti", "Ti", "Ti", "Ti", "Ti", "Ti", "Ti", "Ti", "N", "N", "N", "N", "N", "N", "N", "N", "N", "N", "Ti", "Ti", "Ti", "Ti", "Ti", "Ti", "Ti", "Ti", "Ti", "Ti", "Ta", "Ta", "Ta", "Ta", "Ta", "Ta", "Ta", "Ta", "Ta", "Ta", "Ta", "Ta", "Ta", "Ta", "Ta", "Ta", "Ta", "Ta", "Ta", "Ta", "Ta", "Ta", "Ta", "Ta", "Ta", "Ta", "Ta", "Ta", "Ta", "Ta", "Ta", "Ta", "Ta", "Ta", "Ta", "Ta", "Ta", "Ta", "Ta", "Ta"], "positions_angstrom": [[-6.035, 4.323, 16.88], [-3.92, 5.969, 16.819], [1.418, 5.722, 16.862], [-3.264, 3.004, 16.883], [-1.317, 6.358, 16.85], [-1.551, 0.737, 16.886], [-0.24, 3.551, 16.874], [-2.892, 8.725, 16.85], [-7.588, 6.502, 16.938], [3.234, 3.306, 16.826], [-4.424, 4.301, 14.581], [-2.923, 6.921, 14.574], [-2.993, 1.662, 14.598], [-1.535, 4.328, 14.636], [0.038, 6.885, 14.586], [-0.046, 1.74, 14.604], [1.484, 4.23, 14.615], [-7.438, 4.339, 14.58], [-5.9, 6.812, 14.649], [4.454, 4.281, 14.591], [-5.926, 5.151, 13.418], [-4.45, 7.72, 13.432], [-4.44, 2.578, 13.424], [-2.969, 5.175, 13.422], [-1.457, 7.751, 13.427], [-1.51, 2.59, 13.458], [-0.004, 5.146, 13.472], [-0.011, 0.021, 13.433], [1.487, 2.548, 13.457], [2.958, 5.119, 13.432], [-5.93, 3.439, 12.258], [-4.452, 6.014, 12.261], [1.479, 5.998, 12.264], [-2.964, 3.436, 12.266], [-1.474, 6.009, 12.265], [-1.494, 0.865, 12.266], [-0.009, 3.436, 12.277], [-2.964, 8.592, 12.253], [-7.424, 6.015, 12.267], [2.963, 3.42, 12.27], [-4.456, 4.288, 10.035], [-2.971, 6.861, 10.035], [-2.971, 1.715, 10.035], [-1.485, 4.288, 10.035], [0.0, 6.861, 10.035], [0.0, 1.715, 10.035], [1.486, 4.288, 10.035], [-7.427, 4.288, 10.035], [-5.942, 6.861, 10.035], [4.456, 4.288, 10.035], [-5.944, 3.432, 7.791], [-4.458, 6.005, 7.791], [1.484, 6.005, 7.791], [-2.973, 3.432, 7.791], [-1.487, 6.005, 7.791], [-1.487, 0.859, 7.791], [-0.002, 3.432, 7.791], [-2.973, 8.578, 7.791], [-7.429, 6.005, 7.791], [2.969, 3.432, 7.791], [-5.944, 5.148, 6.629], [-4.459, 7.721, 6.629], [-4.459, 2.575, 6.629], [-2.973, 5.148, 6.629], [-1.488, 7.721, 6.629], [-1.488, 2.575, 6.629], [-0.002, 5.148, 6.629], [-0.002, 0.002, 6.629], [1.483, 2.575, 6.629], [2.969, 5.148, 6.629], [-4.458, 4.29, 5.5], [-2.973, 6.863, 5.5], [-2.973, 1.717, 5.5], [-1.487, 4.29, 5.5], [-0.002, 6.863, 5.5], [-0.002, 1.717, 5.5], [1.484, 4.29, 5.5], [-7.429, 4.29, 5.5], [-5.944, 6.863, 5.5], [4.454, 4.29, 5.5], [-6.005, 14.629, 19.187], [-3.816, 12.465, 19.18], [-1.863, 10.157, 19.188], [-8.657, 13.267, 19.166], [-6.421, 11.527, 19.237], [-4.535, 9.351, 19.196], [-11.471, 12.333, 19.178], [-9.221, 10.415, 19.193], [-1.279, 13.578, 19.129], [-8.305, 16.599, 19.103], [-5.721, 16.024, 21.544], [-3.598, 13.982, 21.528], [-1.536, 11.9, 21.512], [-8.4, 14.99, 21.5], [-6.271, 12.989, 21.546], [-4.196, 10.896, 21.528], [-11.059, 13.945, 21.535], [-8.949, 11.925, 21.533], [-6.871, 9.865, 21.525], [-4.839, 7.793, 21.518], [-5.992, 14.491, 23.855], [-3.912, 12.433, 23.855], [-1.832, 10.374, 23.855], [-8.666, 13.462, 23.855], [-6.586, 11.404, 23.855], [-4.506, 9.345, 23.855], [-11.339, 12.433, 23.855], [-9.26, 10.374, 23.855], [-1.238, 13.462, 23.855], [-8.071, 16.549, 23.855], [-5.695, 16.035, 26.185], [-3.615, 13.976, 26.185], [-1.535, 11.918, 26.185], [-8.368, 15.006, 26.185], [-6.289, 12.947, 26.185], [-4.209, 10.889, 26.185], [-11.042, 13.976, 26.185], [-8.963, 11.918, 26.185], [-6.883, 9.86, 26.185], [-4.803, 7.802, 26.185]]}, "run_times": ["search of a film's placings with PET-MAD (120 atoms): 53 s on 16 vCPUs (Intel Xeon).", "r²SCAN+rVV10 relaxation of a slab, 5 runs (40 to 120 atoms): 40 to 567 s each on 16 vCPUs (AMD EPYC, Intel Xeon)."]}